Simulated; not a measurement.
{"formula": "TaNbW4Mo2", "space_group": "P-4m2", "property": "relaxed structure and formation energy", "method": {"name": "r²SCAN", "program": "dft", "known_error": "On alloys and other crystals with few anions or none in our tests, it missed measured formation enthalpies by 0.05 eV per atom and volumes by 1.5% on average. Its competing phases and elements may have used any of our builds. Put on one zero, their energies agreed within 0.13 meV per atom in nine of ten, but about one magnetic run in fifty ended in another state."}, "notes": ["A learned potential took the relaxation's first steps, and DFT finished it. No distortion of lower symmetry was looked for, except any that an order of spins or orbitals brings, so the crystal may be unstable against one.", "The values with spin–orbit coupling rest on a further run, with no atom moved. All the others leave it out.", "The hull is built from a list of measured and predicted phases of these elements, in the same method. Most of those were relaxed by a learned potential and then loosely by DFT, which in a few left the potential's cell as it was.", "In our tests the cohesive energies of 22 transition metals missed by 0.4 eV per atom on average, and a compound carries its elements' errors in proportion.", "The states at the Fermi level are averaged over about 0.1 eV.", "A label such as W1 counts that element's sites, in the structure's order.", "The formation energy is relative to bcc Ta, bcc Nb, bcc W and bcc Mo.", "Our list of phases has no other structure of this formula, so none was compared."], "values": {"formation_energy_eV_per_atom": -0.1, "energy_above_hull_meV_per_atom": 6, "cohesive_energy_eV_per_atom": 7.29, "band_gap_eV": 0.0, "states_at_fermi_level_per_eV_per_atom": 0.42, "unenhanced_sommerfeld_coefficient_mJ_per_K2_per_mol_of_atoms": 1.0, "density_g_per_cm3": 15.35, "volume_Å3_per_atom": 16.24, "magnetic_order": "none", "formation_energy_with_spin_orbit_eV_per_atom": -0.094, "band_gap_with_spin_orbit_eV": 0.0, "states_at_fermi_level_with_spin_orbit_per_eV_per_atom": 0.43, "dimensions_of_bonding": 3, "is_polar": false, "nearest_neighbours_Å": {"Nb–Mo": 2.76, "Nb–W": 2.76, "Ta–Mo": 2.76, "W–Mo": 2.76, "W–W": 2.76}, "neighbours": {"Ta": "4 Mo at 2.76 Å and 10 W (4 at 2.76 and 6 at 3.19 Å)", "Nb": "10 W (4 at 2.76 and 6 at 3.19 Å) and 4 Mo at 2.76 Å", "W1": "4 Mo at 2.76 Å, 4 W at 2.76 Å, 2 Nb at 3.19 Å and 4 Ta at 3.19 Å", "W2": "4 W at 2.76 Å, 4 Mo at 2.76 Å, 2 Ta at 3.19 Å and 4 Nb at 3.19 Å", "W3": "2 Nb at 2.76 Å, 4 W at 2.76 Å, 2 Ta at 2.76 Å and 6 Mo (1 at 3.18 and 5 at 3.19 Å)", "Mo": "2 Nb at 2.76 Å, 10 W (4 at 2.76, 1 at 3.18 and 5 at 3.19 Å) and 2 Ta at 2.76 Å"}, "lowest_mixture_of_other_formulas": [{"formula": "NbW5", "space_group": "Cmmm", "share_of_atoms": 0.321, "formation_energy_eV_per_atom": -0.05, "structure_is_from": "Alexandria"}, {"formula": "NbWMo2", "space_group": "Fm-3m", "share_of_atoms": 0.286, "formation_energy_eV_per_atom": -0.107, "structure_is_from": "OQMD"}, {"formula": "Ta3W2Mo3", "space_group": "Immm", "share_of_atoms": 0.286, "formation_energy_eV_per_atom": -0.181, "structure_is_by_analogy": true}, {"formula": "TaW5", "space_group": "Cmmm", "share_of_atoms": 0.107, "formation_energy_eV_per_atom": -0.076, "structure_is_from": "Alexandria"}], "energy_above_that_mixture_meV_per_atom": 6}, "structure": {"cell": {"a": 4.513, "c": 6.378}, "sites": [["Ta", "1a", 0, 0, 0], ["Nb", "1c", 0.5, 0.5, 0.5], ["W", "1b", 0.5, 0.5, 0], ["W", "1d", 0, 0, 0.5], ["W", "2g", 0, 0.5, 0.2504], ["Mo", "2g", 0, 0.5, 0.7497]], "relaxed_in": "r²SCAN", "before_relaxation": {"source": "a calculated one from the Open Quantum Materials Database", "space_group": "P-4m2", "cell": {"a": 4.533, "c": 6.409}, "sites": [["Ta", "1a", 0, 0, 0], ["Nb", "1c", 0.5, 0.5, 0.5], ["W", "1b", 0.5, 0.5, 0], ["W", "1d", 0, 0, 0.5], ["W", "2g", 0, 0.5, 0.2501], ["Mo", "2g", 0, 0.5, 0.7499]]}}, "notes_on_the_results": {"notes": ["No lower state came from starting with parallel or opposed spins."]}, "run_times": {"relaxation_and_ground_state": ["The learned potential PET-MAD, first guess at the structure, which DFT may not use (8 atoms): 16 s on 4 vCPUs (AMD EPYC).", "r²SCAN single point, 9 runs: from 9 s (8 atoms, 256 k-points, light settings) to 38 s (16 atoms, 128 k-points, spin-polarised, light settings) on 4 vCPUs (AMD EPYC), summing to 3.1 min.", "r²SCAN single point, 2 runs (16 atoms, 128 k-points, spin-polarised, light settings): 13 to 21 s each on 16 vCPUs (AMD EPYC).", "r²SCAN relaxation (8 atoms, 256 k-points, 6 steps): 24 s on 4 vCPUs (AMD EPYC).", "r²SCAN relaxation (8 atoms, 640 k-points, 6 steps): 13 s on 16 vCPUs (AMD EPYC).", "r²SCAN single point with band energies (8 atoms, 360 k-points, bands at 186 k-points): 23 s on 4 vCPUs (AMD EPYC).", "r²SCAN single point with density of states (8 atoms, 245 k-points, 1,960-point k-mesh for the density of states): 20 s on 4 vCPUs (AMD EPYC).", "r²SCAN+SOC single point with density of states (8 atoms, 245 k-points, 1,960-point k-mesh for the density of states): 26 s on 16 vCPUs (AMD EPYC).", "Together these used 38 vCPU-minutes."]}}